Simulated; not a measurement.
{"formula": "CuNbS3", "space_group": "Pnma", "property": "point defect", "of": {"defect": "interstitial S"}, "method": {"name": "HSE06 supercell at one k-point, with the atoms held where r²SCAN left them after a search in PBEsol, and corrected for its size", "program": "VASP 6.6.1, with our DFT code for the band gap and the permittivities, and pydefect 0.10.1 for the correction"}, "notes": ["Charges from +2 to −2 were calculated, in a supercell of 60 atoms whose images lie 9.5 Å apart. There, at one mean-value k-point, away from Γ, VASP relaxed 16 defect structures with PBEsol, and then, with r²SCAN, the best at each charge that the defect held. A relaxation stops, often at its first step in the second functional, once it is predicted to gain under 4 meV more in the first or 8 meV in the second, and that gain is counted. One that runs out of steps may have up to 50 meV left. The size correction (after Kumagai and Oba) uses a static permittivity of 9 to 55 by axis, from our DFT code's perturbation theory with r²SCAN. That functional gives this crystal a direct gap of only 0.54 eV, so the permittivity is a rough one, from a coarse k-mesh that avoids the points of high symmetry.", "Only its likeliest places were calculated, so a lower one may have been missed. Only the nearest neighbours are listed, so longer bonds may be left out.", "The remaining notes are on the crystal's structure and ground state.", "r²SCAN puts Cu's and Ag's filled d levels too high, so such a compound's gap is typically 0.6 to 1.1 eV too narrow, and can close."], "caution": "Some of these results are doubtful; see the notes after them.", "values": {"host_band_gap_eV": 1.01, "stable_charges": null, "transition_levels": [{"charges": "+2/0", "above_valence_band_eV": null, "below_conduction_band_eV": null}]}, "structure": {"cell": {"a": 9.542, "b": 3.512, "c": 11.926}, "sites": [["Cu", "4c", 0.2287, 0.25, 0.2132], ["Nb", "4c", 0.3944, 0.25, 0.8657], ["S", "4c", 0.277, 0.25, 0.3988], ["S", "4c", 0.4182, 0.25, 0.0986], ["S", "4c", 0.4157, 0.25, 0.6748]], "relaxed_in": "r²SCAN", "starting_structure": "a calculated one from the Open Quantum Materials Database"}, "ground_state": {"method": "r²SCAN", "program": "our DFT code", "energy_above_hull_meV_per_atom": 0, "magnetic_order": "none"}, "notes_on_the_results": {"notes": ["VASP then ran HSE06 on three of the defect's structures and on the perfect cell, with the atoms held. Those are the states that were stable in r²SCAN or might become so, and the hybrid hasn't tested any other charge. The valence-band top is the perfect cell's highest level, moved by r²SCAN's step from its k-point to the true top, and the gap of 1.0 eV is HSE06's by our DFT code.", "The study in r²SCAN has these doubts. At a charge of +2, but for the move of the valence-band top to HSE06's, holes are bound hardly more deeply than in the perfect crystal, if at all, and may lie on the host. So that charge isn't counted. Whether a charge more positive than 0 is stable isn't known, since that turns on an energy that this method can't give. The hybrid ran only on its structures, so a level beside a charge of +2 isn't settled here either.", "As the Fermi level rises through the gap, the defect's charge seems to go from +2 to 0. (+2/0) isn't settled, and came out 0.07 eV above the valence-band top and 0.95 eV below the conduction-band bottom. It takes more than one electron at once, but there the charge +1 lies 0.08 eV higher, so near that a negative U isn't shown. No negative state was found to be stable in the gap.", "Counting from the valence-band top, the study from r²SCAN's energies, in the same gap, has (+2/0) at 0.30 eV. Not all of that study's levels are settled.", "At a charge of 0, it has 1 S at 2.03 Å and 1 Cu at 2.27 Å, and one S atom has moved 1.0 Å away from it. At a charge of +2, it has 1 S at 2.00 Å and 1 Cu at 2.28 Å, and one S atom has moved 0.7 Å away from it.", "That near the valence-band top, and at so high a charge, (+2/0) may not lie in the gap at all, given the error of the correction for the cell's size."], "on_the_method": {"known_error": "This sort of defect wasn't checked systematically, but donors' levels deeper than 0.1 eV were 0.3 eV from measured ones on average, and anion vacancies' 0.5 eV."}}, "run_times": {"this_property": ["Our DFT code, r²SCAN single point (20 atoms, 24 k-points): 18 s on 4 vCPUs (Intel Xeon).", "Our DFT code, HSE06 single point with band energies (20 atoms, 48 k-points, bands at 3 k-points): 2.5 min on 32 vCPUs (Intel Xeon).", "Our DFT code, r²SCAN single point with band energies (20 atoms, 48 k-points, bands at 4 k-points): 21 s on 4 vCPUs (Intel Xeon).", "Our DFT code, r²SCAN DFPT permittivity and Born charges with their ground state (20 atoms, 24 k-points): 5.8 min on 16 vCPUs (Intel Xeon).", "Our DFT code, r²SCAN DFPT Γ-point phonons with their ground state (20 atoms, 24 k-points): 45 min on 16 vCPUs (Intel Xeon).", "pydefect, finite-size charge corrections, 15 runs: 2 to 4 s each on 4 vCPUs, summing to 39 s.", "Its runs, timed or not, include those on the perfect crystal, and the semilocal search for the defect's structures."]}}